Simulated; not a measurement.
{"formula": "ZnRh3O6", "space_group": "Cmmm", "property": "optical response and colour of a metal", "method": {"name": "r²SCAN", "program": "dft", "known_error": "In our tests on 21 metals, its reflectance near 633 nm missed the measured one by 4 percentage points in the median, but by 19 to 28 in copper, TiN and AuAl₂, and in an earlier test by 38 in VN."}, "notes": ["The spectrum is that of independent particles, without local fields or spin–orbit coupling. The free electrons' damping isn't calculated, but taken as 0.1 eV. The transitions between bands are smeared by 0.1 eV, and their lifetimes, which would smooth peaks and dips, are left out.", "A reflectance is a flat surface's at normal incidence, and the colour is that of its mirror reflection in daylight. They and ε are means over polarisations. The film is free-standing and has that mean ε, and the sunlight is AM1.5G. The sphere is far smaller than the wavelength, and a value for a range is a mean over photon energy. The dip is the lowest clear local minimum from 390 to 750 nm, and its place is only rough.", "These are the figures of the magnetic order that is given, and can change much with that order. The plasma energy and colour can be far off if the moments are false.", "The lowest plasmon is taken as the first energy at which ε₁ rises through zero with an ε₂ under 2, or under 5 if that zero is sharp. The strongest peak of energy loss can lie far higher.", "The remaining notes are on the crystal's structure and ground state.", "Without a U, r²SCAN can turn an insulating oxide or halide with moments into a metal.", "r²SCAN can give a metal moments that are too large, or that the real one lacks, and can choose the wrong order."], "caution": "The crystal's structure or ground state is in some doubt; see the notes after the results.", "structure": {"cell": {"a": 7.162, "b": 9.987, "c": 3.055}, "sites": [["Zn", "2a", 0, 0, 0], ["Rh", "2b", 0.5, 0, 0], ["Rh", "4f", 0.25, 0.25, 0.5], ["O", "4j", 0, 0.1445, 0.5], ["O", "8p", 0.1862, 0.3647, 0]], "relaxed_in": "r²SCAN", "starting_structure": "a calculated one from the Alexandria database"}, "values": {"unscreened_plasma_energy_of_free_electrons_eV": 2.39, "least_unscreened_plasma_energy_over_polarisations_eV": 1.38, "polarisation_of_plasmon_and_onset": "along c", "lowest_plasmon_eV": 4.47, "interband_onset_eV": null, "width_of_clear_window_above_plasmon_eV": 0.0, "reflectance_percent": {"450 nm": 34, "550 nm": 24, "633 nm": 21, "650 nm": 24}, "permittivity_at_633_nm": {"ε1": 3.1, "ε2": 2.9}, "dip_in_reflectance": {"wavelength_nm": 610, "reflectance_percent": 20}, "interband_ε2": {"0.5 eV": 38, "0.75 eV": 21, "1 eV": 13, "1.25 eV": 10, "1.5 eV": 6.3, "2 eV": 2.5, "3 eV": 8.4, "5 eV": 6.5}, "colour_CIELAB": {"L*": 56, "a*": 1, "b*": -13, "C*": 13}, "sunlight_absorbed_by_an_opaque_piece_percent": 63, "daylight_through_a_10_nm_film_percent": 68, "width_of_hyperbolic_range_eV": 0.0, "absorption_of_a_small_sphere_in_water_um2_per_um3": {"400 to 700 nm": 12, "700 to 1350 nm": 13}, "mean_interband_ε2_from_800_to_2500_nm": 16}, "ground_state": {"method": "r²SCAN", "program": "dft", "energy_above_hull_meV_per_atom": 100, "magnetic_order": "ferromagnetic", "kind_of_order_is_decided_in_this_method": false}, "notes_on_the_results": {"notes": ["The free electrons' plasma energy is 2.39 eV (1.4 along a, 1.9 along b and 3.4 along c). The plasmon is given for light polarised along c, where the crystal conducts best. That polarisation's ε₁ first rises through zero at 1.98 eV, but with an ε₂ of 3.9 that is too damped to count as a plasmon. With such a loss a zero counts only if its width is under a fifth of its energy, and this one's width is 0.47 eV. The lowest zero that is sharp, or has little loss, is the plasmon at 4.47 eV. By axis, the lowest plasmons are: 6.63 eV (a zero at 0.28 eV is too damped) along a, none under 8 eV (a zero at 0.31 eV is too damped) along b and 4.47 eV (a zero at 1.98 eV is too damped) along c.", "Up to 8 eV, the mean ε₂ of the transitions between bands has local peaks of 11 at 3.6 eV and 6.0 at 7.1 eV. For light polarised along c, the ε₂ of the transitions between bands is already over 1 at 0.3 eV, the lowest energy that is looked at, so no onset is given. It is over 1 at the plasmon, so no clear window, in which it would stay under 1, opens there.", "At 633 nm, by axis, ε is 5.1 + 2.1i along a, 4.7 + 2.4i along b and −0.33 + 4.0i along c. Depending on the polarisation, it reflects 17% along a, 17% along b and 30% along c, a contrast of 13 points.", "Between 0.5 and 5 eV, a small sphere of it in water absorbs with its most prominent peak at 4.31 eV, where its cross-section for each volume is 55 μm² per μm³ and ε is −1.3 + 4.2i for the polarisation that absorbs most. The sphere's plasmon needs ε₁ near −3.5 and a small ε₂.", "From 5.43 eV to 6.63 eV, ε₁ is negative for one polarisation and positive for another, and that is the widest of several such stretches. But to count as hyperbolic it has to be larger in size than ε₂ in both, and no such range is 0.05 eV wide. Within that stretch it comes nearest at 6.00 eV, where ε is −2.2 + 4.2i along a, 0.36 + 5.6i along b and 2.2 + 3.2i along c.", "The remaining notes are on the crystal's structure and ground state.", "The magnetic order is undecided, since the lowest states are too close to rank with confidence."]}, "run_times": {"this_property": ["r²SCAN single point with independent-particle optics (10 atoms, 784 k-points, 392-point k-mesh for the optics, 103 bands, k·p interpolation between the k-points, spin-polarised): 67 s on 16 vCPUs (Intel Xeon)."]}}